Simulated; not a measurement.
{"formula": "AgCd2GaSe4", "space_group": "I-42m", "property": "band gap", "method": {"name": "HSE06, without phonons or spin–orbit coupling, but for the values that name the coupling", "program": "dft", "known_error": "In our tests on 80 compounds of Cu or Ag, HSE06 missed the measured gap by 0.35 eV on average, and was usually too narrow."}, "structure": {"cell": {"a": 6.056, "c": 11.52}, "sites": [["Ag", "2a", 0, 0, 0], ["Cd", "4d", 0, 0.5, 0.25], ["Ga", "2b", 0, 0, 0.5], ["Se", "8i", 0.2333, 0.2333, 0.383]], "relaxed_in": "r²SCAN+rVV10", "starting_structure": "a calculated one from the Alexandria database"}, "values": {"band_gap_eV": 1.44, "gap_type": "direct", "valence_top_at": "Γ", "conduction_bottom_at": "Γ", "least_direct_gap_eV": 1.44, "band_gap_with_spin_orbit_eV": 1.38}, "measured": ["Measured on Cd2GaAgSe4 (Pmn21): band gap 1.7 eV (293 K, optical absorption edge).", "Measured on AgCd2GaSe4 (phase not stated): band gap 1.74 eV (77 K, approximate value)."], "ground_state": {"method": "r²SCAN+rVV10", "program": "dft", "energy_above_hull_meV_per_atom": 2, "band_gap_eV": 0.88, "magnetic_order": "none"}, "notes_on_the_results": {"notes": ["The gap with spin–orbit coupling is HSE06's, less the 0.06 eV that the coupling takes from the gap in r²SCAN on this structure."]}, "run_times": {"this_property": ["HSE06 single point with band energies (8 atoms, 75 k-points, bands at 1 k-point): 47 s on 16 vCPUs (AMD EPYC).", "r²SCAN single point, 2 runs (8 atoms): 8 s (75 k-points) and 13 s (200 k-points) on 4 vCPUs (AMD EPYC).", "r²SCAN single point with band energies, 2 runs (8 atoms, 5×5×5 k-mesh): 20 s (bands at 3 k-points) and 35 s (bands at 70 k-points) on 4 vCPUs.", "r²SCAN+SOC single point with band energies (8 atoms, 75 k-points, with a search for the band edges): 66 s on 16 vCPUs (AMD EPYC).", "Together these used 35 vCPU-minutes.", "Of these, the runs added for a study of the band edges with spin–orbit coupling used 23 vCPU-minutes."]}}